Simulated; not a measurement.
{"formula": "RbHSeO4", "space_group": "P1", "property": "electric field gradients and quadrupole couplings", "method": {"name": "r²SCAN", "program": "dft", "known_error": "In our tests on 74 crystals, 83 quadrupole couplings of various elements lay typically 10% from the measured ones, and within 25% four times in five, though small ones can be far off."}, "notes": ["The gradients are for atoms at rest. Vzz is the tensor's principal value of largest size. A coupling is the size of eQVzz/h, for the isotope's tabulated quadrupole moment Q (Stone, IAEA, INDC(NDS)-0833, 2021). A site's number counts its element's sites in the structure's order.", "Our tests had no ²H. Where water or a CH₃, NH₃ or NH₄ group turns, a measured coupling is an average, and can be far smaller.", "The remaining notes are on the crystal's structure and ground state.", "The gap in r²SCAN is typically 20 to 30% too narrow, by our tests."], "caution": "Some of these results are doubtful; see the notes after them.", "structure": {"cell": {"a": 4.617, "b": 7.559, "c": 10.604, "alpha": 69.17, "beta": 78, "gamma": 89.4}, "sites": [["Rb", "1a", 0, 0, 0], ["Rb", "1a", 0.1477, 0.3322, 0.3402], ["Rb", "1a", 0.5763, 0.761, 0.6707], ["H", "1a", 0.1231, 0.3748, 0.6787], ["H", "1a", 0.4371, 0.3845, 0.9862], ["H", "1a", 0.7098, 0.7003, 0.356], ["Se", "1a", 0.2726, 0.8432, 0.3348], ["Se", "1a", 0.5848, 0.2514, 0.6674], ["Se", "1a", 0.8719, 0.507, 0.0056], ["O", "1a", 0.038, 0.6936, 0.8786], ["O", "1a", 0.0446, 0.7368, 0.2797], ["O", "1a", 0.1022, 0.3446, 0.0611], ["O", "1a", 0.1042, 0.9061, 0.461], ["O", "1a", 0.288, 0.3599, 0.7325], ["O", "1a", 0.4807, 0.0121, 0.2083], ["O", "1a", 0.4957, 0.6669, 0.4095], ["O", "1a", 0.5061, 0.1931, 0.5445], ["O", "1a", 0.6279, 0.069, 0.7991], ["O", "1a", 0.6509, 0.4052, 0.9317], ["O", "1a", 0.6622, 0.5526, 0.1316], ["O", "1a", 0.8641, 0.4133, 0.6079]], "relaxed_in": "r²SCAN", "starting_structure": "a measured one from the Crystallography Open Database"}, "values": {"sites": {"Rb1": {"Vzz_1e21_V_per_m2": -2.28, "asymmetry": 0.7, "Vzz_axis": "at 49° to its shortest bond (to O)", "isotope": "87Rb", "quadrupole_coupling_size_MHz": 7.35, "highest_NQR_line_MHz": 3.97}, "Rb2": {"Vzz_1e21_V_per_m2": 2.55, "asymmetry": 0.83, "Vzz_axis": "at 50° to its shortest bond (to O)", "isotope": "87Rb", "quadrupole_coupling_size_MHz": 8.23, "highest_NQR_line_MHz": 4.56}, "Rb3": {"Vzz_1e21_V_per_m2": 3.11, "asymmetry": 0.89, "Vzz_axis": "at 82° to its shortest bond (to O)", "isotope": "87Rb", "quadrupole_coupling_size_MHz": 10.0, "highest_NQR_line_MHz": 5.64}, "H1": {"Vzz_1e21_V_per_m2": 2.1, "asymmetry": 0.15, "isotope": "2H", "quadrupole_coupling_size_MHz": 0.145, "highest_NQR_line_MHz": 0.114}, "H2": {"Vzz_1e21_V_per_m2": 2.31, "asymmetry": 0.16, "isotope": "2H", "quadrupole_coupling_size_MHz": 0.16, "highest_NQR_line_MHz": 0.126}, "H3": {"Vzz_1e21_V_per_m2": 2.32, "asymmetry": 0.16, "isotope": "2H", "quadrupole_coupling_size_MHz": 0.16, "highest_NQR_line_MHz": 0.127}, "Se1": {"Vzz_1e21_V_per_m2": 10.0, "asymmetry": 0.4}, "Se2": {"Vzz_1e21_V_per_m2": 9.87, "asymmetry": 0.37}, "Se3": {"Vzz_1e21_V_per_m2": 10.1, "asymmetry": 0.39}, "O1": {"Vzz_1e21_V_per_m2": 17.7, "asymmetry": 0.07, "isotope": "17O", "quadrupole_coupling_size_MHz": 10.9, "highest_NQR_line_MHz": 3.27}, "O2": {"Vzz_1e21_V_per_m2": 17.3, "asymmetry": 0.08, "isotope": "17O", "quadrupole_coupling_size_MHz": 10.7, "highest_NQR_line_MHz": 3.21}, "O3": {"Vzz_1e21_V_per_m2": 17.3, "asymmetry": 0.09, "isotope": "17O", "quadrupole_coupling_size_MHz": 10.7, "highest_NQR_line_MHz": 3.2}, "O4": {"Vzz_1e21_V_per_m2": 17.6, "asymmetry": 0.07, "isotope": "17O", "quadrupole_coupling_size_MHz": 10.9, "highest_NQR_line_MHz": 3.27}, "O5": {"Vzz_1e21_V_per_m2": 15.0, "asymmetry": 0.82, "isotope": "17O", "quadrupole_coupling_size_MHz": 9.27, "highest_NQR_line_MHz": 2.52}, "O6": {"Vzz_1e21_V_per_m2": 17.8, "asymmetry": 0.08, "isotope": "17O", "quadrupole_coupling_size_MHz": 11.0, "highest_NQR_line_MHz": 3.3}, "O7": {"Vzz_1e21_V_per_m2": 14.7, "asymmetry": 0.89, "isotope": "17O", "quadrupole_coupling_size_MHz": 9.12, "highest_NQR_line_MHz": 2.46}, "O8": {"Vzz_1e21_V_per_m2": 17.7, "asymmetry": 0.11, "isotope": "17O", "quadrupole_coupling_size_MHz": 10.9, "highest_NQR_line_MHz": 3.27}, "O9": {"Vzz_1e21_V_per_m2": 17.7, "asymmetry": 0.06, "isotope": "17O", "quadrupole_coupling_size_MHz": 11.0, "highest_NQR_line_MHz": 3.29}, "O10": {"Vzz_1e21_V_per_m2": 14.8, "asymmetry": 0.88, "isotope": "17O", "quadrupole_coupling_size_MHz": 9.13, "highest_NQR_line_MHz": 2.46}, "O11": {"Vzz_1e21_V_per_m2": 17.8, "asymmetry": 0.08, "isotope": "17O", "quadrupole_coupling_size_MHz": 11.0, "highest_NQR_line_MHz": 3.29}, "O12": {"Vzz_1e21_V_per_m2": 17.4, "asymmetry": 0.1, "isotope": "17O", "quadrupole_coupling_size_MHz": 10.8, "highest_NQR_line_MHz": 3.22}}}, "ground_state": {"method": "r²SCAN", "program": "dft", "energy_above_hull_meV_per_atom": 0, "magnetic_order": "none"}, "notes_on_the_results": {"notes": ["Where the asymmetry is near 1, Vzz's sign and axis say little."]}, "run_times": {"this_property": ["r²SCAN single point with electric field gradients (21 atoms, 135 k-points): 18 s on 16 vCPUs (AMD EPYC)."]}}